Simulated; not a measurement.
{"formula": "CdCr2S4", "space_group": "Fd-3m", "property": "sound speeds, the Debye temperature, and rough estimates of the thermal conductivity", "method": {"name": "Christoffel's equation for sound, starting from the crystal as relaxed in r²SCAN", "program": "VASP 6.6.1", "run_in": "r²SCAN", "by_quantity": ["Debye temperature, longitudinal speed of sound, transverse speed of sound: r²SCAN, from the elastic constants"], "in_general": "The elastic constants, from strained cells in the ground state's own method, give the speeds and the Debye temperature. Cahill's model gives the conductivity of a glass, and Slack's formula a rough one for the crystal, with no scattering calculated and the anharmonicity guessed from Poisson's ratio. In our test on 51 measured crystals, with r²SCAN's elastic constants, Slack's was typically off by a factor of 2.6, either way. The ground state's own program gives the stresses. Our own scripts fit the elastic constants to them, and apply the published formulas."}, "values": {"longitudinal_sound_speed_of_a_polycrystal_in_km/s": 5.67, "shear_sound_speed_of_a_polycrystal_in_km/s": 2.87, "Debye_mean_of_the_sound_speeds_in_km/s": 3.19, "highest_sound_speed_in_any_direction_in_km/s": 5.99, "lowest_sound_speed_in_any_direction_in_km/s": 2.31, "acoustic_impedance_of_a_polycrystal_in_MRayl": 23.9, "Debye_temperature_from_the_elastic_constants_in_K": 353, "least_lattice_thermal_conductivity_at_300_K_by_Cahill's_model_in_W/(m_K)": 0.79, "lattice_thermal_conductivity_at_300_K_by_Slack's_formula_in_W/(m_K)": 2.7}, "structure": {"origin_choice": 2, "cell": {"a": 10.284}, "sites": [["Cd", "8a", 0.125, 0.125, 0.125], ["Cr", "16d", 0.5, 0.5, 0.5], ["S", "32e", 0.2651, 0.2651, 0.2651]], "relaxed_in": "r²SCAN", "starting_structure": "a measured one from the Crystallography Open Database"}, "notes_on_the_results": {"notes": ["Sound, from the elastic constants by VASP's r²SCAN: in a polycrystal 5.67 km/s lengthwise and 2.87 in shear, from a bulk modulus of 89.0 GPa, a shear modulus of 34.6 GPa and a density of 4.21 g/cm³. Its acoustic impedance is 23.9 MRayl.", "The three waves' speeds in km/s are 5.31, 3.32 and 3.32 along a. Over all directions they range from 2.31 to 5.99.", "Debye temperature: 353 K, from a mean speed of 3.19 km/s, which is over the single crystal's directions and weights the slowest waves most.", "Cahill's model gives 0.79 W/(m K) at 300 K for the conductivity that its lattice would have as a glass, which is roughly the least that it could have.", "Slack's formula gives 2.7 W/(m K) at 300 K, for 14 atoms in the primitive cell and a Grüneisen parameter of 1.96, which is only guessed from Poisson's ratio, 0.33. No scattering of phonons was calculated."]}, "run_times": {"this_calculation": ["The learned potential PET-OMat, finite-difference Hessian to precondition DFT's relaxation, 3 runs (14 atoms): 8 to 10 s each on 4 vCPUs (AMD EPYC), summing to 26 s.", "VASP, r²SCAN relaxation in a fixed cell for the elastic constants, 3 runs (14 atoms, 4×4×4 k-mesh, spin-polarised): from 5.1 min (2 steps) to 16 min (3 steps) on 16 vCPUs, summing to 36 min.", "Together these used 9.7 vCPU-hours."]}}